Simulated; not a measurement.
{"formula": "Na3Tl3OsO8", "space_group": "C2/m", "property": "magnetic ground state among collinear orders", "method": {"name": "r²SCAN", "program": "dft", "known_error": "On insulators without a U in our tests, it told rightly whether a magnet has a net moment or is an antiferromagnet in 124 of 135, missed measured ordered moments by 0.4 μB on average, and gave an order to 9 of 22 that really have none. Its competing phases and elements may have used any of our builds. Put on one zero, their energies agreed within 0.13 meV per atom in nine of ten, but about one magnetic run in fifty ended in another state."}, "notes": ["The moments are spins alone, and a site's is that within a sphere whose radius is about 0.4 of its atom's shortest bond. That holds only a third to three quarters of a 4d or 5d ion's spin.", "A label such as Tl1 counts that element's sites, in the structure's order.", "The values with spin–orbit coupling rest on a further run, with no atom moved and the spins started along c. All the others leave it out.", "The magnetic orders were compared without spin–orbit coupling, which is strong on Os, and can change which is lowest."], "caution": "Some of these results are doubtful; see the notes after them.", "values": {"magnetic_order": "antiferromagnetic", "kind_of_order_is_decided_in_this_method": true, "net_moment_μB_per_formula_unit": 0.0, "site_moments_μB": {"Tl1": [0.05, -0.05], "Os": [0.93, -0.93], "O4": [0.06, -0.06], "O3": [0.05, -0.05], "O5": [0.05, -0.05]}, "with_spin_orbit": {"sizes_of_spin_moments_μB": {"Os": 0.88}}, "without_it_on_the_same_k_points": {"sizes_of_spin_moments_μB": {"Os": 0.92}}, "list_of_orders_from_another_structure_or_filling": [{"order": "spins opposed in all of the Os–Os pairs at 6.68 Å", "energy_meV_per_magnetic_atom": -6.2}, {"order": "parallel spins", "energy_meV_per_magnetic_atom": 0}, {"order": "the ground state's order (spins opposed in 5/6 of the Os–Os pairs at 6.68 Å)", "energy_meV_per_magnetic_atom": 15.0}, {"order": "spins opposed in 1/3 of the Os–Os pairs at 6.68 Å", "energy_meV_per_magnetic_atom": 81}]}, "structure": {"cell": {"a": 11.461, "b": 6.847, "c": 11.682, "beta": 108.68}, "sites": [["Na", "2a", 0, 0, 0], ["Na", "2d", 0, 0.5, 0.5], ["Na", "8j", 0.0001, 0.2478, 0.2562], ["Tl", "4e", 0.25, 0.25, 0], ["Tl", "4f", 0.25, 0.25, 0.5], ["Tl", "4i", 0.2462, 0, 0.7469], ["Os", "4i", 0.249, 0, 0.2536], ["O", "4i", 0.1293, 0, 0.856], ["O", "4i", 0.1509, 0, 0.3689], ["O", "4i", 0.3517, 0, 0.1551], ["O", "4i", 0.3596, 0, 0.6284], ["O", "8j", 0.1487, 0.2014, 0.1552], ["O", "8j", 0.1501, 0.2926, 0.639]], "relaxed_in": "r²SCAN", "starting_structure": "a calculated one from the Alexandria database"}, "ground_state": {"method": "r²SCAN", "program": "dft", "energy_above_hull_meV_per_atom": 33}, "notes_on_the_results": {"notes": ["By their coarse meshes of k-points, the list's energies can be several meV off.", "The runs in the list of orders had another structure, spin state or filling of the orbitals than the ground state, so their energies don't measure the coupling of its spins.", "The crystal's relaxation began in space group R-3m with 15 atoms in the primitive cell, and didn't keep that symmetry.", "Spins are opposed in all of the Os–Os pairs at 6.68 Å and in all at 6.69 Å. With its spins parallel, the net moment is 2.00 μB per formula unit, which counts the spin outside the spheres too.", "This is the lowest state found from eight collinear starts. The list's distances and energies, per Os, are from rougher runs with fewer k-points, on the structure to which parallel spins first relaxed. With the two compared states relaxed and with the full k-points, this state lies 18.2 meV per Os below parallel spins. The order that is lowest in the list ends 82 meV per Os above this one. It seems to lack the change of structure that this one has. So that difference may be no coupling of the spins, and the pattern of the opposed spins is in doubt. The list leaves out further states, from +82 up.", "This order ends lower than in the list, after a relaxation that strains the crystal by up to 1.3% and shifts atoms by up to 0.25 Å.", "Parallel spins gain 70 meV per Os on leaving the crystal's symmetry, under which the electrons share a degenerate level's orbitals equally. That comes from filling some of those orbitals rather than others, together with the distortion, and mostly from the filling if the atoms hardly move. The comparison of the orders allows for it.", "The ground state's band edges weren't searched for again with spin–orbit coupling, so its gap with that may be too wide.", "Without a U, the gap in r²SCAN of a compound with moments on an open d shell can be several times too narrow."]}}